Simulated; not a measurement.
{"formula": "S", "space_group": "C2", "property": "band gap under pressure", "method": {"name": "r²SCAN+rVV10, from cells of slightly less and more volume with the shape and atoms relaxed, at 0 K", "program": "dft", "known_error": "In our tests of r²SCAN on nine mostly stiff crystals without moments, the gap's dE/d ln V was on average 1.0 eV from the measured one and its dE/dP 7 meV per GPa, though a soft crystal's error per GPa can be many times that."}, "notes": ["Its molecules, chains or layers are only weakly bound to one another, so the modulus, and any slope per GPa, is rough.", "The remaining notes are on the crystal's structure and ground state.", "Another structure of this formula, a measured one (COD 9011362) in space group Fddd, made of separate S₈ molecules, lies 6 meV per atom below the crystal.", "The gap in r²SCAN+rVV10 is typically 20 to 30% too narrow, by our tests."], "structure": {"cell": {"a": 17.251, "b": 9.058, "c": 14.02, "beta": 113.27}, "sites": [["S", "2a", 0, 0, 0], ["S", "2b", 0, 0.2153, 0.5], ["S", "4c", 0.0175, 0.7124, 0.8535], ["S", "4c", 0.0225, 0.5082, 0.661], ["S", "4c", 0.0284, 0.2037, 0.2073], ["S", "4c", 0.0382, 0.0404, 0.3141], ["S", "4c", 0.0473, 0.5605, 0.9722], ["S", "4c", 0.0492, 0.6651, 0.572], ["S", "4c", 0.053, 0.0812, 0.6284], ["S", "4c", 0.0577, 0.607, 0.2817], ["S", "4c", 0.0608, 0.1348, 0.9334], ["S", "4c", 0.1908, 0.4079, 0.8936], ["S", "4c", 0.191, 0.8816, 0.2424], ["S", "4c", 0.1938, 0.9333, 0.5429], ["S", "4c", 0.2007, 0.4597, 0.2012], ["S", "4c", 0.2056, 0.9773, 0.8552], ["S", "4c", 0.2139, 0.3397, 0.6148], ["S", "4c", 0.2192, 0.5025, 0.5147], ["S", "4c", 0.2264, 0.819, 0.9684], ["S", "4c", 0.2381, 0.0285, 0.1666], ["S", "4c", 0.2407, 0.3141, 0.3244]], "relaxed_in": "r²SCAN+rVV10", "starting_structure": "a calculated one from the Materials Project"}, "values": {"gap_slope_with_pressure_meV_per_GPa": -145, "gap_slope_with_log_volume_eV": 1.65, "least_direct_gap_slope_with_log_volume_eV": 1.22, "hydrostatic_bulk_modulus_GPa": 11.4}, "measured": ["Measured on S (amorphous, glassy): bulk modulus 7.9 GPa (273 K).", "Measured on S (orthorhombic, Fddd): bulk modulus 7.7 GPa.", "Measured on S (orthorhombic, Fddd): pressure slope of the gap -74 meV/GPa (298 K, indirect gap, up to 25 GPa, optical absorption)."], "ground_state": {"method": "r²SCAN+rVV10", "program": "dft", "energy_above_hull_meV_per_atom": 6, "band_gap_eV": 2.27, "magnetic_order": "none"}, "notes_on_the_results": {"notes": ["With 2% less and more volume (steps of 0.02 in ln V), and the shape and atoms relaxed, the pressure changes by +0.25 and −0.21 GPa, which is a bulk modulus of 11.4 GPa. Each 1% of volume changes a by 0.39%, b by 0.51% and c by 0.04%, and the angles too.", "The r²SCAN+rVV10 gap changes by −33 meV when squeezed and by +33 meV when stretched, so dE/d ln V is 1.65 eV and dE/dP is −144.5 meV per GPa.", "The least direct gap changes by −25 meV when squeezed and by +24 meV when stretched, so its dE/d ln V is 1.22 eV and its dE/dP is −106.5 meV per GPa.", "The remaining notes are on the crystal's structure and ground state.", "The crystal's relaxation began in space group P2 with 80 atoms in the primitive cell, and ended within 0.03 Å of the higher symmetry of space group C2."]}, "run_times": {"this_property": ["r²SCAN+rVV10 relaxation in a fixed cell, 7 runs (40 atoms, 48 k-points): from 21 s (1 step) to 5.6 min (7 steps) on 16 vCPUs, summing to 13 min.", "r²SCAN+rVV10 single point with band energies, 3 runs (40 atoms, 15 k-points, bands at 34 k-points): 21 to 58 s each on 16 vCPUs, summing to 1.7 min.", "Together these used 3.8 vCPU-hours."]}}